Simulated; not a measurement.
{"molecule": "Ru(allyl)Br(CO)", "what": "How (allyl)bromo(carbonyl)ruthenium ionises, takes up an electron and breaks into ions, in the gas", "formula": "C4H5BrORu", "ligands": {"allyl": "allyl", "CO": "carbonyl"}, "about": "Each species is calculated as one molecule in vacuum, in its lowest form found. Molecules are chosen to fill series, and some have never been made.", "series": ["The ions of Ru(allyl)(CO)X, in the gas", "The ions of Ru(allyl)Br(CO)ₙ, in the gas", "Ions by the loss of allyl from Ru(allyl)(CO)X, in the gas", "Ions by the loss of allyl from Ru(allyl)Br(CO)ₙ, in the gas", "Ions by the loss of X from Ru(allyl)(CO)X, in the gas", "Ions by the loss of Br from Ru(allyl)Br(CO)ₙ, in the gas", "Ions by the loss of CO from Ru(allyl)(CO)X, in the gas", "Ions by the loss of CO from Ru(allyl)Br(CO)ₙ, in the gas"], "method": {"program": "PySCF 2.15.1, with density fitting. Our own code converges most of its orbitals, by direct minimisation, moves the atoms, and does some of its sums in a faster order.", "structures": "Relaxed in ωB97X-D3(BJ) and def2-TZVP (def2-SVP on C and H past 12 atoms), with core potentials beyond Kr, and with diffuse s and p functions for an anion. Differences of its forces gave the harmonic vibrations. Hirshfeld's charges and spins rest on spherical, spin-restricted Hartree–Fock atoms in their ground configurations, with fractional fillings.", "search": "A neutral's shapes, conformers and spins were searched with the learned potential OrbMol-v2, and then with DFT. Each ion was relaxed in its likely spins, first in def2-SVP, from the neutral's structure, from forms that the potential proposed and, with up to 8 atoms, from stretched and bent ones. It's the lowest form that any start reached, even if its bonds changed. Other isomers weren't searched for, and may lie lower.", "energies": "Differences of single points on those structures, with all electrons and scalar relativity (X2C), in x2c-TZVPPall with diffuse s, p and d functions (on H, x2c-TZVPall with a diffuse s). Each electronic state is the lowest found in ωB97X-D3(BJ), and the other methods start from it. Open shells are unrestricted, and so is a singlet where that was found to lower it. The main method is ωB97M-V, whose VV10 term is added after convergence, and B2GP-PLYP is a double hybrid. Each species has the spin that is lowest in ωB97M-V, unless all three other functionals put another lower. PBE0, and r²SCAN more so, tend to spread a hole or an extra electron too widely, which makes such ions too stable. An anion counts only if it holds its electron, in ωB97M-V and at its own structure, since the energy of one that doesn't depends on the basis.", "CCSD(T)": "On BHandHLYP's determinant of the same state, in x2c-QZVPPall with diffuse s to f functions (on H, x2c-TZVPPall with diffuse s and p). The empty orbitals are cut to the natural ones with fillings over about 10⁻⁴, and MP2 adds the rest. The valence is correlated, with the outer core of groups 1 to 12 and the filled d shell of groups 13 and 14. It isn't extrapolated to a complete basis.", "shared_terms": "Every method's value includes the same spin–orbit shift, from two-component X2C with Boettger's screening, in a split-valence basis, with 30% exact and 70% non-collinear Slater exchange, whose spin part is scaled where a transition metal's spin would otherwise change. In tests that scaling itself lowered a state by up to 0.14 eV (2% of an ionisation energy), and which states had it isn't recorded. The shift can also miss much of a degenerate level's lowering, which matters most in small radicals of heavy metals. Adiabatic values and thresholds are for 0 K, with the same unscaled zero-point energies. Vertical ones have none. An affinity is positive where the anion lies below the neutral.", "neutrals_whose_search_was_refined_in_PBE0-D3(BJ)_in_dft": ["allyl", "Ru(allyl)(CO)", "CO"]}, "checks_against_measurements": ["On 24 measured vertical ionisation energies of transition metals' compounds (d⁰ and d¹⁰ halides and oxides, metallocenes and two carbonyls), ωB97M-V is off by a mean of 0.22 eV (2.3%), which passes the limit of 5% that was set beforehand, as do its trends. It had no case like this one, so this counts as unchecked.", "On 23 measured adiabatic ionisation energies of transition metals' compounds (small oxides, carbonyls, Cp compounds and three monofluorides), ωB97M-V is off by a mean of 0.22 eV (2.9%), which passes the limit of 5% that was set beforehand, as do its trends. It had no case like this one, so this counts as unchecked.", "On 36 measured adiabatic electron affinities of transition metals' compounds (mostly oxides and carbonyls, with only two halides), ωB97M-V is off by a mean of 0.20 eV (9.8%), which passes the limit of 12% that was set beforehand, as do its trends. It had no case like this one, so this counts as unchecked.", "On 14 measured vertical detachment energies (two thirds of them of metal halides' closed-shell anions), ωB97M-V is off by a mean of 0.13 eV (2.7%), but that is too few to judge. It gave no value for 1 more. Its mean signed error is -2.0%, and its largest is 0.22 eV. Its differences between related molecules are 17% off, and 5 of the 5 that are clearly not zero have the right sign. The other methods' mean errors are PBE0-D3(BJ) 11.1% on 14, r²SCAN-D4 15.0% on 14, B2GP-PLYP-D3(BJ) 5.4% on 14, CCSD(T) 1.2% on 14.", "On 16 measured thresholds of dissociative ionisation (of halomethanes, three hydrides and three carbonyls), ωB97M-V is off by a mean of 0.25 eV (2.1%), which passes the limit of 3% that was set beforehand, as do its trends. It had no case like this one, so this counts as unchecked.", "Vertical affinities and the other thresholds have no check of their own."], "check_of_the_search": "120 of these molecules, of up to 25 atoms, were drawn at random and calculated again from other starts, with twice the search. Of 63 main-group ones, 59 kept their ionisation energies and adiabatic affinity within 0.05 eV (about 0.5% of an ionisation energy), and in 1 a value changed by over 0.2 eV or only one search found the ion. Of 57 with a transition metal, 54 kept their ionisation energies and adiabatic affinity within 0.05 eV (about 0.5% of an ionisation energy), and in none a value changed by over 0.2 eV or only one search found the ion.", "check_in_a_second_code": "Psi4 1.11 repeated ωB97M-V's single points for 56 small molecules drawn at random, from its own first guess and with no search for the electronic state. Of 99 adiabatic ionisation energies and affinities, 88 agree within 0.02 eV (about 0.2% of an ionisation energy, or 1% of an affinity), and 9 differ by over 0.1 eV. In 8 of those Psi4's total energies are the higher, as they would be if it stopped in a higher state. The median difference is 0.3 meV. ", "doubts": ["Some of these results are doubtful; see the notes after them."], "ionisation": {"vertical_ionisation_energy": {"eV": {"ωB97M-V": 8.47, "PBE0-D3(BJ)": 8.38, "r²SCAN-D4": 8.34, "B2GP-PLYP-D3(BJ)": 8.6, "CCSD(T)": 8.6}, "agreement": "They agree on its sign, and span 0.26 eV (3% of ωB97M-V's).", "of_which_eV": {"spin–orbit": -0.01}}, "adiabatic_ionisation_energy": {"eV": {"ωB97M-V": 8.13, "PBE0-D3(BJ)": 8.12, "r²SCAN-D4": 8.13, "B2GP-PLYP-D3(BJ)": 8.34, "CCSD(T)": 8.31}, "agreement": "They agree on its sign, and span 0.22 eV (3% of ωB97M-V's).", "of_which_eV": {"zero-point": 0.0, "spin–orbit": -0.01}}, "the_ion's_relaxation_from_the_neutral's_structure_in_ωB97M-V_eV": -0.34, "the_orbital_that_is_emptied_in_ωB97M-V": {"percent_on": {"Ru 4d": 76, "Br 4p": 8, "C 2p": 7, "Ru 5s": 6}, "rms_radius_Å": 1.4, "without_that_electron_it_is_a": "doublet"}}, "attachment": {"vertical_electron_affinity": {"eV": {"ωB97M-V": 0.82, "PBE0-D3(BJ)": 0.81, "r²SCAN-D4": 0.77, "B2GP-PLYP-D3(BJ)": 0.77, "CCSD(T)": 0.78}, "agreement": "They agree on its sign, and span 0.05 eV (6% of ωB97M-V's).", "of_which_eV": {"spin–orbit": 0.06}}, "adiabatic_electron_affinity": {"eV": {"ωB97M-V": 1.82, "PBE0-D3(BJ)": 1.75, "r²SCAN-D4": 1.69, "B2GP-PLYP-D3(BJ)": 1.68, "CCSD(T)": 1.7}, "agreement": "They agree on its sign, and span 0.14 eV (8% of ωB97M-V's).", "of_which_eV": {"zero-point": 0.07, "spin–orbit": 0.01}}, "anion's_vertical_detachment_energy": {"eV": {"ωB97M-V": 2.88, "PBE0-D3(BJ)": 2.84, "r²SCAN-D4": 2.85, "B2GP-PLYP-D3(BJ)": 3.12, "CCSD(T)": 2.99}, "agreement": "They agree on its sign, and span 0.28 eV (10% of ωB97M-V's).", "of_which_eV": {"spin–orbit": -0.03}}, "the_ion's_relaxation_from_the_neutral's_structure_in_ωB97M-V_eV": -0.98, "the_extra_electron's_orbital_in_the_relaxed_anion_in_ωB97M-V": {"percent_on": {"Ru 4d": 78, "Br 4p": 8, "C 2p": 7}, "rms_radius_Å": 1.5, "without_that_electron_it_is_a": "triplet"}}, "breaking": {"a_threshold_is": "The least energy that an electron has to bring, for two parts at rest in their lowest forms. An ion can appear later than that, since no barrier or rate of breaking is calculated, and attachment happens only at the molecule's resonances, which aren't calculated either. A negative threshold means that the step gives out energy. To break a bond into neutrals or an ion pair, an electron usually has to excite the molecule first, which can take several eV more than the energy given. Only the breaks that are listed were calculated, and another, such as one within a ligand or the loss of H2 or HX, may need less.", "breaks": [{"parts": [{"species": "RuBr(CO)", "name": "bromo(carbonyl)ruthenium", "spins": {"RuBr(CO)": "quartet"}, "notes": ["Its ions weren't calculated here."]}, {"species": "allyl", "name": "allyl radical", "spins": {"allyl": "doublet", "allyl⁺": "singlet", "allyl⁻": "singlet"}, "in_ωB97M-V_eV": {"adiabatic ionisation energy": 8.01, "adiabatic electron affinity": 0.49}}], "thresholds": [{"bond dissociation energy at 0 K": "Ru(allyl)Br(CO) → RuBr(CO) + allyl", "eV": {"ωB97M-V": 3.16, "PBE0-D3(BJ)": 3.19, "r²SCAN-D4": 3.35, "B2GP-PLYP-D3(BJ)": 3.7, "CCSD(T)": 3.5}, "agreement": "They agree on its sign, and span 0.54 eV (17% of ωB97M-V's).", "of_which_eV": {"zero-point": -0.19, "spin–orbit": -0.02}}, {"dissociative ionisation": "e⁻ + Ru(allyl)Br(CO) → RuBr(CO) + allyl⁺ + 2 e⁻", "eV": {"ωB97M-V": 11.17, "PBE0-D3(BJ)": 11.38, "r²SCAN-D4": 11.65, "B2GP-PLYP-D3(BJ)": 11.67, "CCSD(T)": 11.59}, "agreement": "They agree on its sign, and span 0.50 eV (4% of ωB97M-V's).", "of_which_eV": {"zero-point": -0.12, "spin–orbit": -0.02}, "dissociation_energy_of_Ru(allyl)Br(CO)⁺_into_these_in_ωB97M-V_eV": 3.05}, {"dissociative attachment": "e⁻ + Ru(allyl)Br(CO) → RuBr(CO) + allyl⁻", "eV": {"ωB97M-V": 2.68, "PBE0-D3(BJ)": 2.79, "r²SCAN-D4": 3.01, "B2GP-PLYP-D3(BJ)": 3.23, "CCSD(T)": 3.03}, "agreement": "They agree on its sign, and span 0.55 eV (21% of ωB97M-V's).", "of_which_eV": {"zero-point": -0.26, "spin–orbit": -0.02}, "dissociation_energy_of_Ru(allyl)Br(CO)⁻_into_these_in_ωB97M-V_eV": 4.5}]}, {"parts": [{"species": "Ru(allyl)(CO)", "name": "(allyl)(carbonyl)ruthenium", "spins": {"Ru(allyl)(CO)": "doublet", "Ru(allyl)(CO)⁺": "singlet", "Ru(allyl)(CO)⁻": "singlet"}, "in_ωB97M-V_eV": {"adiabatic ionisation energy": 6.96, "adiabatic electron affinity": 0.83}}, {"species": "Br", "name": "bromine atom", "spins": {"Br": "doublet", "Br⁺": "triplet", "Br⁻": "singlet"}, "in_ωB97M-V_eV": {"adiabatic ionisation energy": 11.71, "adiabatic electron affinity": 3.23}}], "thresholds": [{"bond dissociation energy at 0 K": "Ru(allyl)Br(CO) → Ru(allyl)(CO) + Br", "eV": {"ωB97M-V": 3.29, "PBE0-D3(BJ)": 3.47, "r²SCAN-D4": 3.66, "B2GP-PLYP-D3(BJ)": 3.65, "CCSD(T)": 3.61}, "agreement": "They agree on its sign, and span 0.37 eV (11% of ωB97M-V's).", "of_which_eV": {"zero-point": -0.07, "spin–orbit": -0.16}}, {"dissociative ionisation": "e⁻ + Ru(allyl)Br(CO) → Ru(allyl)(CO)⁺ + Br + 2 e⁻", "eV": {"ωB97M-V": 10.26, "PBE0-D3(BJ)": 10.49, "r²SCAN-D4": 10.68, "B2GP-PLYP-D3(BJ)": 10.61, "CCSD(T)": 10.52}, "agreement": "They agree on its sign, and span 0.42 eV (4% of ωB97M-V's).", "of_which_eV": {"zero-point": -0.02, "spin–orbit": -0.15}, "dissociation_energy_of_Ru(allyl)Br(CO)⁺_into_these_in_ωB97M-V_eV": 2.13}, {"dissociative ionisation": "e⁻ + Ru(allyl)Br(CO) → Ru(allyl)(CO) + Br⁺ + 2 e⁻", "eV": {"ωB97M-V": 15.0, "PBE0-D3(BJ)": 15.22, "r²SCAN-D4": 15.48, "B2GP-PLYP-D3(BJ)": 15.32, "CCSD(T)": 15.28}, "agreement": "They agree on its sign, and span 0.48 eV (3% of ωB97M-V's).", "of_which_eV": {"zero-point": -0.07, "spin–orbit": -0.21}, "dissociation_energy_of_Ru(allyl)Br(CO)⁺_into_these_in_ωB97M-V_eV": 6.88}, {"dissociative attachment": "e⁻ + Ru(allyl)Br(CO) → Ru(allyl)(CO)⁻ + Br", "eV": {"ωB97M-V": 2.47, "PBE0-D3(BJ)": 2.53, "r²SCAN-D4": 2.58, "B2GP-PLYP-D3(BJ)": 2.22, "CCSD(T)": 2.34}, "agreement": "They agree on its sign, and span 0.36 eV (15% of ωB97M-V's).", "of_which_eV": {"zero-point": -0.12, "spin–orbit": -0.15}, "dissociation_energy_of_Ru(allyl)Br(CO)⁻_into_these_in_ωB97M-V_eV": 4.29}, {"dissociative attachment": "e⁻ + Ru(allyl)Br(CO) → Ru(allyl)(CO) + Br⁻", "eV": {"ωB97M-V": 0.06, "PBE0-D3(BJ)": 0.21, "r²SCAN-D4": 0.34, "B2GP-PLYP-D3(BJ)": 0.41, "CCSD(T)": 0.35}, "agreement": "They agree on its sign, and span 0.35 eV (583% of ωB97M-V's).", "of_which_eV": {"zero-point": -0.07, "spin–orbit": 0.0}, "dissociation_energy_of_Ru(allyl)Br(CO)⁻_into_these_in_ωB97M-V_eV": 1.89}, {"ion pair": "e⁻ + Ru(allyl)Br(CO) → Ru(allyl)(CO)⁺ + Br⁻ + e⁻", "eV": {"ωB97M-V": 7.03, "PBE0-D3(BJ)": 7.23, "r²SCAN-D4": 7.35, "B2GP-PLYP-D3(BJ)": 7.37, "CCSD(T)": 7.26}, "agreement": "They agree on its sign, and span 0.34 eV (5% of ωB97M-V's).", "of_which_eV": {"zero-point": -0.02, "spin–orbit": 0.01}}]}, {"parts": [{"species": "Ru(allyl)Br", "name": "(allyl)bromoruthenium", "spins": {"Ru(allyl)Br": "triplet", "Ru(allyl)Br⁺": "quartet", "Ru(allyl)Br⁻": "doublet"}, "in_ωB97M-V_eV": {"adiabatic ionisation energy": 7.9, "adiabatic electron affinity": 1.8}}, {"species": "CO", "name": "carbon monoxide", "spins": {"CO": "singlet", "CO⁺": "doublet"}, "in_ωB97M-V_eV": {"adiabatic ionisation energy": 14.21}, "notes": ["No form of CO⁻ was found that holds its electron and lies less than 1 eV above CO, in ωB97X-D3(BJ) and without zero-point energy."]}], "thresholds": [{"bond dissociation energy at 0 K": "Ru(allyl)Br(CO) → Ru(allyl)Br + CO", "eV": {"ωB97M-V": 1.78, "PBE0-D3(BJ)": 2.11, "r²SCAN-D4": 2.37, "B2GP-PLYP-D3(BJ)": 2.37, "CCSD(T)": 2.1}, "agreement": "They agree on its sign, and span 0.59 eV (33% of ωB97M-V's).", "of_which_eV": {"zero-point": -0.13, "spin–orbit": -0.02}}, {"dissociative ionisation": "e⁻ + Ru(allyl)Br(CO) → Ru(allyl)Br⁺ + CO + 2 e⁻", "eV": {"ωB97M-V": 9.68, "PBE0-D3(BJ)": 9.89, "r²SCAN-D4": 10.06, "B2GP-PLYP-D3(BJ)": 10.31, "CCSD(T)": 10.02}, "agreement": "They agree on its sign, and span 0.63 eV (7% of ωB97M-V's).", "of_which_eV": {"zero-point": -0.13, "spin–orbit": -0.02}, "dissociation_energy_of_Ru(allyl)Br(CO)⁺_into_these_in_ωB97M-V_eV": 1.55}, {"dissociative ionisation": "e⁻ + Ru(allyl)Br(CO) → Ru(allyl)Br + CO⁺ + 2 e⁻", "eV": {"ωB97M-V": 15.99, "PBE0-D3(BJ)": 16.09, "r²SCAN-D4": 16.2, "B2GP-PLYP-D3(BJ)": 16.4, "CCSD(T)": 16.1}, "agreement": "They agree on its sign, and span 0.41 eV (3% of ωB97M-V's).", "of_which_eV": {"zero-point": -0.13, "spin–orbit": -0.02}, "dissociation_energy_of_Ru(allyl)Br(CO)⁺_into_these_in_ωB97M-V_eV": 7.86}, {"dissociative attachment": "e⁻ + Ru(allyl)Br(CO) → Ru(allyl)Br⁻ + CO", "eV": {"ωB97M-V": -0.03, "PBE0-D3(BJ)": 0.43, "r²SCAN-D4": 0.7, "B2GP-PLYP-D3(BJ)": 0.49, "CCSD(T)": 0.22}, "agreement": "They leave its sign open, as one is within 0.05 eV of zero, and span 0.73 eV.", "of_which_eV": {"zero-point": -0.18, "spin–orbit": -0.03}, "dissociation_energy_of_Ru(allyl)Br(CO)⁻_into_these_in_ωB97M-V_eV": 1.8}, {"ion pair": "e⁻ + Ru(allyl)Br(CO) → Ru(allyl)Br⁻ + CO⁺ + e⁻", "eV": {"ωB97M-V": 14.19, "PBE0-D3(BJ)": 14.41, "r²SCAN-D4": 14.53, "B2GP-PLYP-D3(BJ)": 14.52, "CCSD(T)": 14.22}, "agreement": "They agree on its sign, and span 0.34 eV (2% of ωB97M-V's).", "of_which_eV": {"zero-point": -0.17, "spin–orbit": -0.03}}]}], "notes": ["Some or all of the channels that give an ion of RuBr(CO) are missing here, and they may need much less than those given."]}, "structures": [{"species": "Ru(allyl)Br(CO)", "spin": "singlet", "spins_relaxed": ["singlet", "triplet", "quintet"], "starts_relaxed": {"by the learned potential": 54, "by DFT": 6}, "in_ωB97X-D3(BJ)": {"parts": [{"part": "Ru", "count": 1, "Hirshfeld_charge_e": 0.37}, {"part": "allyl", "count": 1, "distances_Å": {"Ru–C": [2.101, 2.103, 2.137]}, "Hirshfeld_charge_e": -0.03}, {"part": "Br", "count": 1, "distances_Å": {"Ru–Br": 2.386}, "Hirshfeld_charge_e": -0.28}, {"part": "CO", "count": 1, "distances_Å": {"Ru–C": 1.788}, "Hirshfeld_charge_e": -0.06}], "angles_degrees": {"Br–Ru–C": [103], "Br–Ru–allyl": [161], "C–Ru–allyl": [96]}, "zero_point_energy_eV": 2.222, "atoms_Å": "Ru 0.000 0.000 0.000; C 0.323 -0.855 1.892; C 1.478 -1.078 1.105; C 1.288 -1.653 -0.175; H 0.393 -0.240 2.781; H -0.452 -1.622 1.927; H 2.400 -0.555 1.333; H 0.581 -2.475 -0.287; H 2.105 -1.656 -0.886; Br -1.827 0.950 -1.204; C 1.186 1.337 0.041; O 1.959 2.182 0.079"}}, {"species": "Ru(allyl)Br(CO)⁺", "spin": "doublet", "⟨S²⟩_in_ωB97M-V": 0.76, "spins_relaxed": ["doublet", "quartet"], "starts_relaxed": {"by the learned potential": 32, "by DFT": 3}, "in_ωB97X-D3(BJ)": {"parts": [{"part": "Ru", "count": 1, "Hirshfeld_charge_e": 0.58, "Hirshfeld_spin": 0.82}, {"part": "allyl", "count": 1, "distances_Å": {"Ru–C": [2.094, 2.208, 2.23]}, "Hirshfeld_charge_e": 0.33, "Hirshfeld_spin": 0.02}, {"part": "Br", "count": 1, "distances_Å": {"Ru–Br": 2.318}, "Hirshfeld_charge_e": -0.04, "Hirshfeld_spin": 0.17}, {"part": "CO", "count": 1, "distances_Å": {"Ru–C": 1.844}, "Hirshfeld_charge_e": 0.12, "Hirshfeld_spin": 0.0}], "angles_degrees": {"Br–Ru–C": [92], "Br–Ru–allyl": [148], "C–Ru–allyl": [99]}, "zero_point_energy_eV": 2.226, "atoms_Å": "Ru 0.000 0.000 0.000; C 0.170 -0.621 1.993; C 1.360 -1.096 1.350; C 1.159 -1.891 0.233; H 0.248 0.147 2.753; H -0.669 -1.305 2.113; H 2.326 -0.649 1.557; H 0.286 -2.543 0.177; H 1.970 -2.109 -0.455; Br -1.907 1.232 -0.468; C 0.957 1.530 0.379; O 1.542 2.457 0.642"}}, {"species": "Ru(allyl)Br(CO)⁻", "spin": "doublet", "⟨S²⟩_in_ωB97M-V": 0.76, "spins_relaxed": ["doublet", "quartet"], "starts_relaxed": {"by the learned potential": 28, "by DFT": 4}, "in_ωB97X-D3(BJ)": {"parts": [{"part": "Ru", "count": 1, "Hirshfeld_charge_e": 0.22, "Hirshfeld_spin": 0.99}, {"part": "allyl", "count": 1, "distances_Å": {"Ru–C": [2.118, 2.131, 2.227]}, "Hirshfeld_charge_e": -0.42, "Hirshfeld_spin": 0.02}, {"part": "Br", "count": 1, "distances_Å": {"Ru–Br": 2.548}, "Hirshfeld_charge_e": -0.51, "Hirshfeld_spin": 0.01}, {"part": "CO", "count": 1, "distances_Å": {"Ru–C": 1.845}, "Hirshfeld_charge_e": -0.29, "Hirshfeld_spin": -0.02}], "angles_degrees": {"Br–Ru–C": [99], "Br–Ru–allyl": [132], "C–Ru–allyl": [129]}, "zero_point_energy_eV": 2.148, "atoms_Å": "Ru 0.000 0.000 0.000; C -0.338 -1.437 -1.667; C -1.349 -0.455 -1.567; C -0.991 0.919 -1.648; H -0.578 -2.477 -1.473; H 0.513 -1.267 -2.323; H -2.348 -0.731 -1.234; H -1.759 1.673 -1.505; H -0.203 1.209 -2.346; Br 1.511 -1.476 1.425; C -0.141 1.448 1.135; O -0.330 2.388 1.793"}}], "notes_on_the_results": {"doubts": ["ωB97M-V is 0.42 eV from CCSD(T) for e⁻ + Ru(allyl)Br(CO) → RuBr(CO) + allyl⁺ + 2 e⁻, so the main value is unsure.", "CCSD(T) is unsure, since its triples move it by 0.76 eV for Ru(allyl)Br(CO) → RuBr(CO) + allyl (and over 0.6 eV for 2 more thresholds).", "The doublet of RuBr(CO) lies too close to its quartet to be sure of its spin.", "The triplet of Ru(allyl)(CO)⁻ lies too close to its singlet to be sure of its spin.", "The methods disagree on the spin of Ru(allyl)Br⁺: the doublet is lower in B2GP-PLYP-D3(BJ), by up to 0.09 eV. The relaxed Ru(allyl)Br⁺ is taken as the quartet in every method."]}, "run_times": ["search over shapes, conformers and spins, with the learned potential OrbMol-v2, 3 runs (4 to 12 atoms): 20 to 57 s each on 4 vCPUs (AMD EPYC, Intel Xeon).", "ωB97X-D3(BJ) relaxations of a neutral species, with its vibrations, and its single points in four functionals and with spin–orbit coupling, and its ions at that structure, its Hartree–Fock orbitals and its dipole in small fields, in PySCF, 3 runs (10 to 12 atoms): 1,178 to 2,773 s each on 8 vCPUs (AMD EPYC, Intel Xeon).", "CCSD(T) in a quadruple-zeta basis, in PySCF, 6 runs (12 atoms): 547 to 11,367 s each on 32 vCPUs (AMD EPYC, Intel Xeon).", "search over the ions' shapes, conformers and spins, with the learned potential OrbMol-v2, 4 runs (8 to 12 atoms): 38 to 87 s each on 4 vCPUs (AMD EPYC).", "ωB97X-D3(BJ) relaxations of a cation, with its vibrations, and its single points in four functionals and with spin–orbit coupling, in PySCF, 3 runs (10 to 12 atoms): 983 to 2,054 s each on 8 vCPUs (AMD EPYC, Intel Xeon).", "ωB97X-D3(BJ) relaxations of an anion, with its vibrations, and its single points in four functionals and with spin–orbit coupling, in PySCF, 3 runs (10 to 12 atoms): 1,190 to 3,489 s each on 8 vCPUs (AMD EPYC).", "ωB97X-D3(BJ) relaxations of a neutral species, with its vibrations, and its single points in four functionals and with spin–orbit coupling, in PySCF (4 atoms): 718 s on 4 vCPUs (Intel Xeon).", "CCSD(T) in a quadruple-zeta basis, in PySCF, 13 runs (4 to 11 atoms): 220 to 4,199 s each on 16 vCPUs (AMD EPYC, Intel Xeon).", "ωB97X-D3(BJ) relaxations of a neutral species, with its vibrations, and its single points in four functionals and with spin–orbit coupling, and its ions at that structure, its Hartree–Fock orbitals and its dipole in small fields, in PySCF, 3 runs (1 to 8 atoms): 18 to 275 s each on 4 vCPUs (AMD EPYC).", "CCSD(T) in a quadruple-zeta basis, in PySCF, 8 runs (1 to 8 atoms): 7 to 119 s each on 4 vCPUs (AMD EPYC).", "ωB97X-D3(BJ) relaxations of a cation, with its vibrations, and its single points in four functionals and with spin–orbit coupling, in PySCF, 3 runs (1 to 8 atoms): 17 to 130 s each on 4 vCPUs (AMD EPYC).", "ωB97X-D3(BJ) relaxations of an anion, with its vibrations, and its single points in four functionals and with spin–orbit coupling, in PySCF, 2 runs (1 to 8 atoms): 22 to 205 s each on 4 vCPUs (AMD EPYC).", "ωB97X-D3(BJ) relaxations of an anion, in PySCF (2 atoms): 14 s on 4 vCPUs (AMD EPYC)."]}